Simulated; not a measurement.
{"formula": "Hf4CN3", "space_group": "R-3m", "property": "Bader charges", "method": {"name": "r²SCAN, with Bader's analysis of the density", "program": "our DFT code", "known_error": "In our tests on over 100 crystals, our DFT code's and VASP's mean charges of an element differed by 0.01 e in the median, and by about 0.3 e at most, in perchlorates, where our DFT code's match a calculation with all the electrons."}, "notes": ["Sites are numbered by element in the order of the structure's list, and are given only where an element's atoms differ by 0.05 e or more.", "A Bader charge is not an oxidation state: in a salt it's usually smaller, and in an alloy it also counts how the atoms share the space.", "Our own script averages the atoms' charges, and gives any maximum of the density on a bond between two like atoms of a non-metal or metalloid to those atoms.", "Electrons between the atoms, as in an electride, count as an atom's unless the density has a maximum there.", "The values leave out spin–orbit coupling."], "caution": "The crystal's structure or ground state is in some doubt; see the notes after the results.", "values": {"mean_charges_e": {"Hf": 2.05, "C": -2.23, "N": -1.99}, "charges_of_unlike_sites_e": {"N1": -2.03, "N2": -1.98}, "mean_basin_volumes_Å3": {"Hf": 11.1, "C": 13.3, "N": 12.3}}, "structure": {"cell": {"a": 3.223, "c": 31.563}, "sites": [["Hf", "6c", 0, 0, 0.1258], ["Hf", "6c", 0, 0, 0.3743], ["C", "3a", 0, 0, 0], ["N", "3b", 0, 0, 0.5], ["N", "6c", 0, 0, 0.2484]], "relaxed_in": "r²SCAN", "starting_structure": "a calculated one from the Materials Project"}, "ground_state": {"method": "r²SCAN", "program": "our DFT code", "energy_above_hull_meV_per_atom": 23, "magnetic_order": "none"}, "notes_on_the_results": {"notes": ["The remaining notes are on the crystal's structure and ground state.", "Another structure of this formula, one from Alexandria in space group Pm-3m, lies 10 meV per atom below the crystal."]}, "run_times": {"this_property": ["Our DFT code, r²SCAN single point with Bader charges (8 atoms, 1,024 k-points): 29 s on 4 vCPUs (AMD EPYC)."]}}